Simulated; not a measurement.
{"formula": "Zr5Ru3", "space_group": "P4/mmm", "property": "plasma frequency and Fermi velocity", "method": {"name": "r²SCAN", "program": "The DFT code and BoltzTraP2 26.3.1", "known_error": "In our tests on 28 metals, its plasma frequencies missed the measured ones by 13% in the median and were mostly too high, most of all in the magnets Fe and FeSn, at 1.7 and 2.6 times the measured."}, "notes": ["BoltzTraP2 interpolated the bands from 144 irreducible k-points. The sums over the Fermi surface are at 300 K, without spin–orbit coupling. The plasma frequency is Drude's, unscreened. All electrons are taken to have one mean free path λ, which isn't calculated. Correlations that make electrons heavier are left out."], "structure": {"cell": {"a": 3.278, "c": 13.846}, "sites": [["Zr", "1a", 0, 0, 0], ["Zr", "2g", 0, 0, 0.2339], ["Zr", "2h", 0.5, 0.5, 0.3832], ["Ru", "1b", 0, 0, 0.5], ["Ru", "2h", 0.5, 0.5, 0.1169]], "relaxed_in": "r²SCAN", "starting_structure": "a calculated one from the Alexandria database"}, "values": {"plasma_frequency_eV": 3.81, "rms_fermi_velocity_1e5_m_per_s": 4.01, "resistivity_times_mean_free_path_1e-16_ohm_m2": 14.5, "lowest_plasma_frequency_eV": 1.95, "highest_plasma_frequency_eV": 4.46, "resistivity_times_mean_free_path_along_best_axis_1e-16_ohm_m2": 10.7, "resistivity_times_mean_free_path_along_worst_axis_1e-16_ohm_m2": 50.9}, "ground_state": {"method": "r²SCAN", "program": "dft", "energy_above_hull_meV_per_atom": 22, "magnetic_order": "none"}, "notes_on_the_results": {"notes": ["The plasma frequency is 4.46 eV in the ab plane and 1.95 along c, with a root mean square of 3.81. On their own k-mesh, these sums have 0.64 states per eV and atom at the Fermi level.", "The resistivity times λ is 10.7 × 10⁻¹⁶ Ω m² in the ab plane and 50.9 along c, with a harmonic mean of 14.5."]}, "run_times": {"this_property": ["r²SCAN single point with band energies, 2 runs (8 atoms, 288 k-points): 14 s (bands at 63 k-points) and 22 s (bands at 144 k-points) on 4 vCPUs (AMD EPYC).", "r²SCAN single point with band energies (8 atoms, 288 k-points, bands at 320 k-points): 11 s on 16 vCPUs (AMD EPYC).", "BoltzTraP2, band interpolation and Boltzmann transport, 2 runs (8 atoms, 6 bands): 3 s (63 irreducible k-points) and 3 s (144 irreducible k-points) on 4 vCPUs (AMD EPYC).", "Together these used 5.7 vCPU-minutes."]}}